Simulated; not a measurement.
{"property": "adsorption energy beyond DFT", "adsorbate": "MeOH", "adsorbate_name": "methanol", "adsorbate_formula": "CH4O", "surface": "α-cristobalite SiO₂(101) with 4.9 single silanols per nm²", "series": ["Adsorption of water and the alcohols, ROH, on α-cristobalite SiO₂(101) with 4.9 single silanols per nm², changing the group R", "Adsorption of MeOH on hydroxylated crystalline oxides, changing the oxide", "Adsorption of MeOH on hydroxylated SiO₂, changing its form and face", "Adsorption of MeOH on the metals, nitrides and oxides that meet in selective deposition, changing the surface", "Adsorption of MeOH on α-cristobalite SiO₂(101), changing how the surface is ended"], "definition": "The energy of the slab with one adsorbate, less those of the relaxed clean slab and the free adsorbate, so that a negative one means binding. It has no zero-point, thermal or spin–orbit term.", "slab": "The slab was cut from the bulk crystal, with two sheets of tetrahedra. Its lowest layers are held at the bulk's places, and their cut bonds are capped with H. Its top was annealed with the learned potential PET-MAD-S 1.6, and r²SCAN+rVV10 then chose among several forms. Its cell has 64 O, 32 Si and 16 H, and one adsorbate on one side, which is 0.61 per nm².", "structures": "A value beyond DFT is from single points on r²SCAN+rVV10's lattice and structures, and not at its own minimum. The structure with the adsorbate is the lowest found in which it stays whole, from poses that learned potentials proposed. No atom of it is within bonding distance of the surface. It donates 1 hydrogen bond and accepts 2 hydrogen bonds.", "methods": {"RPA": "Exact exchange and the RPA's correlation on PBEsol's orbitals, with PAW, cutoffs of 570 eV for the orbitals and 200 eV for the response, and the DFT code's own corrections for that cutoff and for the mesh. It takes the whole slab, without spin, in a cell 22 Å high, with the Γ point, and the free adsorbate in a box. rSE adds renormalised single excitations.", "CCSD(T)-corrected": "The slab's value in RPA+rSE, plus CCSD(T)'s less RPA+rSE's on the slab's atoms that lie round the adsorbate, which are cut alike from the clean slab. With H on their 9 cut bonds they make the cluster H12O13Si6. CCSD(T) is MP2, extrapolated from triple- and quadruple-zeta sets with half of the counterpoise correction, plus its difference from MP2 in the smaller set, with frozen cores, frozen natural orbitals and a tolerance of 1 meV. The sets are correlation-consistent, with diffuse functions on O. The cluster's RPA is extrapolated like its MP2, and its functionals take the larger set.", "the functionals": "Plane-wave PAW DFT, with a dipole correction and Gaussian smearing of 0.01 eV, extrapolated to none. r²SCAN+rVV10 relaxed the slabs at a cutoff of 570 eV with the Γ point. rev-vdW-DF2, RPBE-D3, HSE06-D3 and ωB97M-V are self-consistent single points on those structures, at 510 eV (570 for ωB97M-V). D3 is the dftd3 library's, with zero damping for RPBE and Becke–Johnson damping for HSE06. The free adsorbate is in a box, at Γ. The DFT code's cutoffs are the middle of a smooth edge, and its single points have its search for lower electronic states. The slab's runs have no spin, and that with the adsorbate was tested for a magnetic state."}, "known_errors": {"beyond DFT": "Against 14 measured energies of small molecules on hydroxylated silica, CCSD(T)-corrected erred by 0.43 eV (79%) on average, nearly all by binding too strongly, which missed our marks; r²SCAN+rVV10 erred by 0.51 eV (95%) in the same cases. All but one set a powder against the best site of one patch of glass, which is a hollow or a strained Si. In tests of convergence alone, a finer mesh or a higher response cutoff moved the RPA by 0.01 eV (1%) on average. A larger cluster moved the corrected value by 0.01 eV (1%). It also keeps the difference between RPA+rSE in plane waves and in Gaussians, which was 0.02 eV (2%) on average and 0.09 eV at most.", "the functionals": "Against 14 measured energies of small molecules on hydroxylated silica, r²SCAN+rVV10 failed our check. It missed them by 0.51 eV on average (95% of their mean), mostly binding too strongly, and changes between like cases by 0.30 eV (326%). The other methods' errors in the energies were 83% in rev-vdW-DF2, 78% in RPBE-D3, 101% in HSE06-D3 and 93% in ωB97M-V. All but one of those cases set a powder against the best site of a small patch of glass, which has deep hollows and strained Si. They leave out additions across a Si–O bond, by a rule made after the first results. On quartz, the one crystal, r²SCAN+rVV10's error was 5%. In 76 adsorptions of molecules on silicon and, less often, its oxide and nitride, mostly weak ones, the mean differences from our values corrected to CCSD(T) were 8% (0.05 eV) for r²SCAN+rVV10, 10% for rev-vdW-DF2, 12% for ωB97M-V, 15% for RPBE-D3 and 17% for HSE06-D3. In 70 random cases, two searches that were at least as thorough as this one differed by over 0.05 eV in five (by up to 1.2 eV, or about 50%), and in a sixth only one of them found a minimum with the molecule whole. So a lower structure is missed in a few per cent or more. In 25 cases, 1.3 to 2 times the area moved the energy by 0.02 eV on average (1%), and 0.19 at most. In 27 cases on nine crystalline faces, a slab half as thick again moved it by 0.01 eV on average (1%) and 0.08 at most, but on rutile TiO₂(110) the thickness moved it by up to 0.3 eV (12%)."}, "adsorption_energy_eV": {"CCSD(T)-corrected": -0.77, "RPA+rSE": -0.79, "RPA": -0.7, "r²SCAN+rVV10": -0.82, "rev-vdW-DF2": -0.78, "RPBE-D3": -0.67, "HSE06-D3": -0.8, "ωB97M-V": -0.76}, "agreement": "All the methods agree on the sign.", "by_how_much_each_binds_more_than_that_CCSD(T)_value_percent": {"RPA+rSE": 3, "RPA": -9, "r²SCAN+rVV10": 6, "rev-vdW-DF2": 1, "RPBE-D3": -13, "HSE06-D3": 4, "ωB97M-V": -1}, "parts_of_RPA+rSE_eV": {"without_correlation": -0.28, "RPA_correlation": -0.42, "single_excitations": -0.09}, "the_cluster": {"adsorption_energy_on_it_alone_eV": {"r²SCAN+rVV10": -0.75, "ωB97M-V": -0.69, "Hartree–Fock": -0.35, "MP2": -0.71, "RPA": -0.62, "RPA+rSE": -0.73, "CCSD(T)": -0.7}, "the_slab's_CCSD(T)_value_with_r²SCAN+rVV10_in_place_of_RPA+rSE_eV": -0.77, "whole_counterpoise_correction_of_extrapolated_MP2_eV": 0.011, "largest_T1_diagnostic": 0.012, "structure": {"about": "In Å, with z along the outward normal. The cluster's last 9 H are its caps.", "adsorbate": ["C 0.00 0.00 0.00", "O -0.20 0.20 -1.40", "H 1.06 0.05 0.25", "H -0.53 0.80 0.52", "H -0.41 -0.96 0.32", "H 0.28 -0.51 -1.89"], "cluster": ["O 1.94 -1.04 -5.26", "O -1.78 2.10 -5.28", "Si 2.74 0.38 -5.27", "Si -0.96 3.50 -5.28", "O 1.75 1.59 -4.90", "Si -1.60 -1.91 -4.70", "O -3.84 0.62 -4.54", "O -0.13 -2.53 -4.47", "O -1.47 -0.35 -4.30", "O 2.27 -3.49 -4.33", "Si 1.41 -2.14 -4.21", "Si -2.32 1.02 -4.20", "O 3.93 0.38 -4.18", "O 0.19 3.52 -4.14", "Si 1.56 2.74 -3.75", "O -2.64 -2.70 -3.74", "O 1.54 -1.54 -2.68", "O -2.14 1.66 -2.72", "H 2.44 -1.35 -2.38", "H -1.58 1.12 -2.13", "O 1.49 2.15 -2.26", "H 0.81 1.50 -1.99", "H 3.32 0.57 -6.63", "H -0.36 3.72 -6.62", "H -1.88 4.63 -5.00", "H -2.04 -2.09 -6.11", "H -4.72 1.00 -4.64", "H 2.21 -4.43 -4.55", "H 4.71 -0.15 -3.97", "H 2.70 3.69 -3.75", "H -3.40 -3.30 -3.80"]}}, "run_times": ["r²SCAN+rVV10 and ωB97M-V on capped clusters or the free adsorbate, in a quadruple-zeta basis, in the DFT code (37 atoms): 8 s on one H200.", "r²SCAN+rVV10 and ωB97M-V on capped clusters or the free adsorbate, in a quadruple-zeta basis, in the DFT code (6 atoms): 4 s on 16 vCPUs (AMD EPYC).", "MP2 on capped clusters or the adsorbate, in triple- and quadruple-zeta bases, in the DFT code (31 atoms): 81 s on one H200.", "MP2 on capped clusters or the adsorbate, in triple- and quadruple-zeta bases, in the DFT code (6 atoms): 3 s on 16 vCPUs (AMD EPYC).", "the RPA on PBEsol's orbitals, for capped clusters or the adsorbate, in triple- and quadruple-zeta bases, in the DFT code (31 atoms): 78 s on one H200.", "the RPA on PBEsol's orbitals, for capped clusters or the adsorbate, in triple- and quadruple-zeta bases, in the DFT code (6 atoms): 5 s on 16 vCPUs (AMD EPYC).", "CCSD(T) on capped clusters or the free adsorbate, in a triple-zeta basis, in the DFT code (37 atoms): 31 s on one H200.", "CCSD(T) on capped clusters or the free adsorbate, in a triple-zeta basis, in the DFT code (6 atoms): 4 s on 16 vCPUs (AMD EPYC).", "the RPA on PBEsol's orbitals, in the DFT code, 2 runs (112 to 118 atoms): 72 to 83 s each on one H200.", "the RPA on PBEsol's orbitals, for the free adsorbate, in the DFT code (6 atoms): 19 s on one H100."]}